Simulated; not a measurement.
{"formula": "Nb", "space_group": "Im-3m", "property": "the elastic constants, and the bulk, shear and Young's moduli", "method": {"name": "small strains, starting from the crystal as relaxed in PBEsol", "program": "our DFT code", "run_in": "PBEsol", "as_run": ["Our DFT code strained the relaxed crystal, in PBEsol."], "in_general": "The cell is strained slightly along each independent direction, its atoms are relaxed, and the elastic constants are read from the stresses, in the ground state's own method and magnetic order. The moduli are Hill's means for a dense polycrystal at 0 K. They say how a perfect crystal gives at first, and nothing of when it yields or breaks. Our DFT code, VASP or ABINIT gives the forces and stresses, and our own scripts fit the constants to them. Outside our DFT code they also relax the atoms, and they correct VASP's stress for its cutoff."}, "notes": ["Our DFT code strained the relaxed crystal, in PBEsol."], "caution": "Some of these results are doubtful; see the notes after them.", "values": {"bulk_modulus_in_GPa": 184, "shear_modulus_in_GPa": 28, "Young's_modulus_in_GPa": 80}, "structure": {"cell": {"a": 3.271}, "sites": [["Nb", "2a", 0, 0, 0]], "relaxed_in": "PBEsol", "starting_structure": "a measured one from the Crystallography Open Database"}, "notes_on_the_results": {"notes": ["Elastic constants in GPa (atoms relaxed under strains of about 2%): C₁₁ = 265, C₁₂ = 143, C₄₄ = 15.7.", "A polycrystal, by Hill's mean: bulk modulus 184 GPa, shear modulus 28.1 GPa, Young's modulus 80.2 GPa, Poisson's ratio 0.43. The crystal is so anisotropic that the mean is only a rough guide, since Reuss's and Voigt's bounds put the shear modulus between 22.3 and 33.8 GPa."]}, "run_times": {"this_calculation": ["Our DFT code, PBEsol relaxation in a fixed cell for the elastic constants, 2 runs (1 atom, 29×29×29 k-mesh, 1 step): 7 to 11 s each on 4 vCPUs (AMD EPYC)."]}}